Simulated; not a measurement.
{"formula": "Na2PaBr6", "space_group": "P4_2/mnm", "property": "relaxed structure and formation energy", "method": {"name": "r²SCAN+rVV10", "program": "dft", "known_error": "On compounds of Pa to Cm in our tests, with or without rVV10, it missed over 50 measured formation enthalpies by 0.07 to 0.08 eV per atom and 147 volumes by 2.2% on average. Its competing phases and elements may have used any of our builds. Put on one zero, their energies agreed within 0.13 meV per atom in nine of ten, but about one magnetic run in fifty ended in another state."}, "notes": ["A learned potential took the relaxation's first steps, and DFT finished it. No distortion of lower symmetry was looked for, except any that an order of spins or orbitals brings, so the crystal may be unstable against one.", "The values with spin–orbit coupling rest on a further run, with no atom moved and the spins started along c. All the others leave it out. With Pa to Cm we haven't tested the coupling's effect on the formation energy against measurement, and it can differ much between functionals and between programs.", "The hull is built from a list of measured and predicted phases of these elements, in the same method. Most of those were relaxed by a learned potential and then loosely by DFT, which in a few left the potential's cell as it was.", "In our tests the cohesive energies of Th to Cm missed by up to 1 eV per atom.", "A label such as Br1 counts that element's sites, in the structure's order.", "The formation energy is relative to bcc Na, tetragonal Pa and solid Br₂.", "Few compounds of Pa have been made, so a missing competing phase is likelier than usual.", "A partly filled 5f shell has several states in r²SCAN, and a calculation can end in one that is up to 0.1 eV per atom above the lowest, with another gap and another ranking of the magnetic orders.", "The moments on protactinium are the spins alone, without the orbital moment, which opposes the spin and is usually as large or larger. The real moments on protactinium, and their order, may be quite different, or they may vanish.", "Protactinium has no stable isotope, so this crystal is radioactive.", "With spin–orbit coupling a gap in r²SCAN+rVV10 is usually too narrow, so it needn't be nearer the real one than the gap without.", "r²SCAN+rVV10 can choose the wrong magnetic order, or give one to a crystal that really has none."], "caution": "Some of these results are doubtful; see the notes after them.", "values": {"formation_energy_eV_per_atom": -1.736, "energy_above_hull_meV_per_atom": 12, "cohesive_energy_eV_per_atom": 3.74, "band_gap_eV": 1.26, "gap_is_direct": true, "least_direct_gap_eV": 1.26, "density_g_per_cm3": 4.22, "volume_Å3_per_atom": 33.05, "magnetic_order": "ferromagnetic", "kind_of_order_is_decided_in_this_method": false, "net_moment_μB_per_formula_unit": 1.0, "formation_energy_with_spin_orbit_eV_per_atom": -1.732, "band_gap_with_spin_orbit_eV": 1.03, "dimensions_of_bonding": 3, "is_polar": false, "nearest_neighbours_Å": {"Pa–Br": 2.81, "Na–Br": 2.91}, "neighbours": {"Na": "6 Br (2 at 2.91, 2 at 2.93 and 2 at 2.94 Å) [NaBr₆ octahedron, angles 81 to 96°]", "Pa": "6 Br at 2.81 Å [PaBr₆ octahedron, angles 86 to 94°]", "Br1": "1 Pa at 2.81 Å and 2 Na at 2.93 Å", "Br2": "1 Pa at 2.81 Å and 2 Na at 2.91 and 2.94 Å"}, "lowest_mixture_of_other_formulas": [{"formula": "PaBr4", "space_group": "I4_1/a", "share_of_atoms": 0.556, "formation_energy_eV_per_atom": -1.688, "structure_is_by_analogy": true}, {"formula": "NaBr", "space_group": "Fm-3m", "share_of_atoms": 0.444, "formation_energy_eV_per_atom": -1.8, "structure_is_from": "the Materials Project"}], "energy_above_that_mixture_meV_per_atom": 2}, "structure": {"cell": {"a": 6.814, "c": 12.814}, "sites": [["Na", "4e", 0, 0, 0.334], ["Pa", "2a", 0, 0, 0], ["Br", "4f", 0.2911, 0.2911, 0], ["Br", "8j", 0.3015, 0.3015, 0.3398]], "relaxed_in": "r²SCAN+rVV10", "before_relaxation": {"source": "a calculated one from the Open Quantum Materials Database", "space_group": "P4_2/mnm", "cell": {"a": 6.948, "c": 13.056}, "sites": [["Na", "4e", 0, 0, 0.334], ["Pa", "2a", 0, 0, 0], ["Br", "4f", 0.2869, 0.2869, 0], ["Br", "8j", 0.3047, 0.3047, 0.3425]]}}, "notes_on_the_results": {"notes": ["The lowest orders that were compared lie within 1 meV per magnetic atom of each other, so in this method the crystal would order only below about 10 K, if at all, unless other pairs of spins couple more strongly.", "Through its 6 Br, Na shares edges with 1 Na and 1 Pa, and corners with 4 Na (Na–Br–Na 129°) and 4 Pa. Through its 6 Br, Pa shares edges with 2 Na, and corners with 8 Na.", "The crystal lies 12 meV per atom above another structure of this formula, one built by analogy with a form of Li₂UBr₆, in space group P-31c. That structure has a formation energy of −1.747 eV per atom and 32.8 Å³ per atom, and is listed with 18 atoms in its primitive cell. On its own mesh of k-points, that structure's gap is 1.3 eV in r²SCAN+rVV10 (a full calculation may find another magnetic order, and a gap that differs by about 1 eV).", "The PaBr₄ in the mixture lies 4 meV per atom below a measured form, which is in space group I4_1/amd (COD 1527192).", "The magnetic order is undecided, since the lowest states are too close to rank with confidence.", "The band gap is direct, at R. Both edges of the gap belong to the majority spin. The valence bands are as high at Γ, to within 0.01 eV. r²SCAN puts the filled 5f levels of protactinium too high and the empty ones too low, so the real gap may be much wider than r²SCAN's, as it was by 1.5 to 2 eV in our tests of three dioxides."]}, "run_times": {"relaxation_and_ground_state": ["The learned potential PET-MAD, first guess at the structure, which DFT may not use (18 atoms): 16 s on 4 vCPUs (Intel Xeon).", "r²SCAN+rVV10 single point, 5 runs (18 atoms): from 14 s (18 k-points, light settings) to 31 s (16 k-points, spin-polarised) on 4 vCPUs (Intel Xeon), summing to 2.0 min.", "r²SCAN+rVV10 single point, 6 runs (spin-polarised): from 15 s (36 atoms, 8 k-points, light settings) to 57 s (36 atoms, 32 k-points) on 16 vCPUs (Intel Xeon), summing to 2.5 min.", "r²SCAN+rVV10 relaxation (18 atoms, 16 k-points, spin-polarised, 4 steps): 15 s on 16 vCPUs (Intel Xeon).", "r²SCAN+rVV10 single point with band energies, 4 runs (18 atoms, spin-polarised): from 16 s (18 k-points, bands at 9 k-points) to 39 s (64 k-points, bands at 30 k-points) on 16 vCPUs (Intel Xeon), summing to 1.8 min.", "r²SCAN+rVV10+SOC single point with band energies, 2 runs (18 atoms, 18 k-points): 27 s (bands at 9 k-points) and 42 s (with a search for the band edges over many further k-points) on 16 vCPUs (Intel Xeon).", "Together these used 1.7 vCPU-hours."]}}